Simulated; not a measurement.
{"formula": "Sc2SeS2", "space_group": "Immm", "property": "point defect", "of": {"defect": "Se vacancy"}, "method": {"name": "r²SCAN supercell at one k-point, searched from several starting structures in PBEsol, corrected for its size, and set against HSE06's band edges", "program": "VASP 6.6.1, with our DFT code for the band edges and the permittivity, and pydefect 0.10.1 for the correction", "known_error": "Seven anion vacancies' levels were 0.6 eV from measured ones on average; formation energies were 0.5 eV off for Schottky and Frenkel pairs, nearly all in halides, and a like calculation of neutral oxygen vacancies was 0.8 eV off."}, "notes": ["Charges from +2 to 0 were calculated, in a supercell of 50 atoms whose images lie 10.9 Å apart. There, at one mean-value k-point, away from Γ, VASP relaxed five defect structures with PBEsol, and then, with r²SCAN, the best at each charge that the defect held. A relaxation stops, often at its first step in the second functional, once it is predicted to gain under 4 meV more in the first or 8 meV in the second, and that gain is counted. One that runs out of steps may have up to 50 meV left. The size correction (after Kumagai and Oba) uses a static permittivity of 15 to 22 by axis.", "The remaining notes are on the crystal's structure and ground state.", "The gap in r²SCAN is typically 20 to 30% too narrow, by our tests."], "caution": "Some of these results are doubtful; see the notes after them.", "values": {"host_band_gap_eV": 2.13, "stable_charges": [2, 1, 0], "further_charges_may_be_stable": true, "transition_levels": [{"charges": "+2/+1", "above_valence_band_eV": 1.9, "below_conduction_band_eV": 0.23}, {"charges": "+1/0", "above_valence_band_eV": null, "below_conduction_band_eV": null}], "formation_energy_with_fermi_level_at_valence_band_top_eV": {"+2": -0.87, "+1": 1.03, "0": null}, "formation_energy_with_fermi_level_in_mid_gap_eV": 1.26, "growth_for_these_energies": {"favours_the_defect": "most", "chemical_potentials_from_elements_at_0_K_eV": {"Se": -1.54}, "in_equilibrium_with": ["the phases into which the crystal would decompose, in its place", "solid Sc₂S₃ from the Materials Project", "solid Sc₂Se₃ from the Materials Project", "solid Sc₃S₄ (structure by analogy)"]}, "opposite_growth": {"chemical_potentials_from_elements_at_0_K_eV": {"Se": 0.0}, "in_equilibrium_with": ["the phases into which the crystal would decompose, in its place", "elemental Se"], "adds_to_formation_energy_eV": 1.54}, "unpaired_electrons": {"+2": 0, "+1": 1}}, "structure": {"cell": {"a": 3.765, "b": 5.112, "c": 11.86}, "sites": [["Sc", "4i", 0, 0, 0.1631], ["Se", "2b", 0, 0.5, 0.5], ["S", "4j", 0.5, 0, 0.3098]], "relaxed_in": "r²SCAN", "starting_structure": "a calculated one, made by putting other elements into a structure from the Materials Project or the Crystallography Open Database and relaxing it with the learned potential PET-OMat"}, "ground_state": {"method": "r²SCAN", "program": "our DFT code", "energy_above_hull_meV_per_atom": 13, "magnetic_order": "none"}, "notes_on_the_results": {"notes": ["Aligned by the mean electrostatic potential, HSE06's valence-band top lies 0.27 eV below r²SCAN's, and its conduction-band bottom 0.28 eV above r²SCAN's, whose gap is 1.59 eV with the supercell's settings. Unless it is said below, a deep level stays put while those edges move, so its depth changes by that edge's shift.", "The level (+1/0) isn't given: a further electron may well be held like the one before it, but this method can't show how deeply. It isn't known whether the defect can turn negative. At a charge of +1 the electron has a wide orbital made of the band's own states, so that electron's energy is counted from the conduction-band bottom, and moves with it from r²SCAN to HSE06.", "At a charge of +2, its 4 nearest Sc (at first 2.70 Å away) move about 0.3 Å outwards. At a charge of +1, with one unpaired electron and 77% of the atoms' spin on eight Sc, its 4 nearest Sc (at first 2.70 Å away) move about 0.2 Å outwards.", "These energies put the crystal 13 meV per atom above its competing phases of other formulas, which is within the functional's error, so it is taken as level with them, which narrows the chemical potentials' range or fixes them.", "The following capture's numbers are only for information, and aren't settled, since a carrier has a wide orbital, which so small a cell confines. At a charge of +1 the defect can capture a hole from the valence-band top, which frees 1.90 eV. The atoms then move, by 1.3 amu^½ Å in mass-weighted distance, and give 0.24 eV to phonons, so the emission peaks at 1.66 eV. Of that relaxation, 0.14 eV is the correction for the cell's size, mostly for the ions' polarisation beyond it. The motion and its forces are only those within the cell. By the forces that set off that motion, the phonons' mean energy is 29 meV, and so the Huang–Rhys factor is 8.4. That makes the band 0.20 eV wide at half its height in the cold, and 0.28 eV at 300 K. The two states' parabolas cross 2.8 eV up, which is the classical barrier to capture without light. Any error in HSE06's gap passes into these energies.", "With the Fermi level at the conduction-band bottom, S on Se's site and a distant vacancy of S together cost 0.7 eV less, so there this vacancy may turn into such a pair.", "These numbers aren't settled, and are only for information. With the Fermi level at the valence-band top, the formation energy came out at 3.13 eV or less at a charge of 0. A bound isn't a run's energy, but that of the next charge with a weakly bound carrier added.", "With the Fermi level less than 0.43 eV above the valence-band top its energy is below zero, so it would form until it had pushed the Fermi level back."]}, "run_times": {"this_property": ["Our DFT code, r²SCAN single point (5 atoms, 72 k-points): 5 s on 4 vCPUs (AMD EPYC).", "Our DFT code, HSE06 single point with band energies (5 atoms, 72 k-points, bands at 3 k-points): 80 s on 16 vCPUs (AMD EPYC).", "Our DFT code, r²SCAN single point with band energies (5 atoms, 243 k-points, bands at 4 k-points): 9 s on 4 vCPUs (AMD EPYC).", "Our DFT code, r²SCAN DFPT Γ-point phonons, permittivity and Born charges with their ground state (5 atoms, 144 k-points, further k-points of its own for the field's response): 17 s on 16 vCPUs (AMD EPYC).", "pydefect, finite-size charge corrections, 7 runs: 2 to 3 s each on 4 vCPUs (AMD EPYC), summing to 15 s.", "Its runs, timed or not, include those on the perfect crystal, and any on an element, but not those behind its hull of competing phases."]}}